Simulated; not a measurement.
{"formula": "BaAu10Sn", "space_group": "Pmmm", "property": "plasma frequency and Fermi velocity", "method": {"name": "r²SCAN", "program": "The DFT code and BoltzTraP2 26.3.1", "known_error": "In our tests on 28 metals, its plasma frequencies missed the measured ones by 13% in the median and were mostly too high, most of all in the magnets Fe and FeSn, at 1.7 and 2.6 times the measured."}, "notes": ["BoltzTraP2 interpolated the bands from 945 irreducible k-points. The sums over the Fermi surface are at 300 K, without spin–orbit coupling. The plasma frequency is Drude's, unscreened. All electrons are taken to have one mean free path λ, which isn't calculated. Correlations that make electrons heavier are left out."], "structure": {"cell": {"a": 4.676, "b": 5.653, "c": 9.732}, "sites": [["Ba", "1a", 0, 0, 0], ["Au", "1d", 0.5, 0, 0.5], ["Au", "1f", 0.5, 0.5, 0], ["Au", "2q", 0, 0, 0.3443], ["Au", "2r", 0, 0.5, 0.1978], ["Au", "4v", 0.5, 0.2455, 0.2464], ["Sn", "1g", 0, 0.5, 0.5]], "relaxed_in": "r²SCAN", "starting_structure": "a calculated one from the Alexandria database"}, "values": {"plasma_frequency_eV": 4.47, "rms_fermi_velocity_1e5_m_per_s": 6.79, "resistivity_times_mean_free_path_1e-16_ohm_m2": 17.8, "lowest_plasma_frequency_eV": 4.04, "highest_plasma_frequency_eV": 4.96, "resistivity_times_mean_free_path_along_best_axis_1e-16_ohm_m2": 15.3, "resistivity_times_mean_free_path_along_worst_axis_1e-16_ohm_m2": 20.8}, "ground_state": {"method": "r²SCAN", "program": "dft", "energy_above_hull_meV_per_atom": 58, "magnetic_order": "none"}, "notes_on_the_results": {"notes": ["The plasma frequency is 4.96 eV along a, 4.35 along b and 4.04 along c, with a root mean square of 4.47. On their own k-mesh, these sums have 0.35 states per eV and atom at the Fermi level.", "The resistivity times λ is 15.3 × 10⁻¹⁶ Ω m² along a, 18.1 along b and 20.8 along c, with a harmonic mean of 17.8."]}, "run_times": {"this_property": ["r²SCAN single point with band energies, 8 runs (12 atoms, 180 k-points): from 9 s (bands at 60 k-points) to 39 s (bands at 320 k-points) on 16 vCPUs, summing to 3.0 min.", "BoltzTraP2, band interpolation and Boltzmann transport, 4 runs (12 atoms): from 4 s (6 bands, 60 irreducible k-points) to 9 s (6 bands, 945 irreducible k-points) on 4 vCPUs (AMD EPYC), summing to 23 s.", "Together these used 50 vCPU-minutes."]}}